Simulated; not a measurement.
{"formula": "CuPN2", "space_group": "I-42d", "property": "quasiparticle band gap", "method": {"name": "G₀W₀ from r²SCAN with the DFT code's correction for the incomplete basis, without phonons or spin–orbit coupling, but for the values that name the coupling", "program": "The DFT code, with the basis correction from", "known_error": "In our tests on 40 compounds of Cu, G₀W₀ from r²SCAN with the basis correction and the self-energy's diagonal alone missed 26 measured band gaps by 0.3 eV on average (by 14% in the median) and by 0.8 at worst, and was too wide in 6 and too narrow in 20. It lay from 0.19 eV below to 0.78 eV above the 14 measured optical gaps, which excitons can lower, and differed from them by 7% in the median. Spin–orbit coupling was included in those tests."}, "notes": ["For the gap with spin–orbit coupling, each band edge is moved as the coupling moves it in r²SCAN.", "Excitons absorb light below this gap: by some tens of meV in a covalent semiconductor, by up to several tenths of an eV in an oxide, and by 1 to 4 eV where molecular ions or separate groups, such as NO₂⁻ or VO₄³⁻, hold them.", "Coordinates of k are in the reciprocal axes of the conventional cell."], "values": {"band_gap_eV": 3.26, "gap_type": "indirect", "valence_top_at": "near k = (0.67, 0, 0)", "conduction_bottom_at": "Γ", "least_direct_gap_eV": 3.54, "least_direct_gap_at": "Γ", "numerical_error_eV": 0.25, "quasiparticle_weight_at_valence_top": 0.71, "quasiparticle_weight_at_conduction_bottom": 0.8, "gap_between_the_same_states_in_r²SCAN_eV": 2.13, "gap_between_the_same_states_with_bare_exchange_eV": 12.6, "band_gap_with_spin_orbit_eV": 3.25, "least_direct_gap_with_spin_orbit_eV": 3.5}, "structure": {"cell": {"a": 4.461, "c": 7.692}, "sites": [["Cu", "4a", 0, 0, 0], ["P", "4b", 0, 0, 0.5], ["N", "8d", 0.3341, 0.25, 0.125]], "relaxed_in": "r²SCAN", "starting_structure": "a calculated one from the Materials Project"}, "ground_state": {"method": "r²SCAN", "program": "dft", "energy_above_hull_meV_per_atom": 16, "band_gap_eV": 2.13, "magnetic_order": "none"}, "notes_on_the_results": {"notes": ["On 64 k-points, with the screening and the empty bands cut off at 100 eV, G₀W₀'s gap is an unconverged 2.76 eV between the final edge states. Extrapolating the mesh, from 32 and 64 points, changes that by −0.01 eV. The DFT code's own correction for the incomplete basis, taken from two further runs on that finer mesh, one without it and one with it and with the program's own choice of bands and screening cutoff, changes it by +0.51 eV. An edge lies between the mesh's points, where the correction is interpolated. The numerical error is about ±0.25 eV, mostly from the basis. The basis's share of that error isn't measured for this crystal, but is taken as 40% of the correction, and at least 0.25 eV.", "The compact d levels of Cu converge very slowly with the basis in GW, so where they form a band edge, the gap rests on the DFT code's correction for that basis, and may be off by a few tenths of an eV.", "Spin–orbit coupling changes r²SCAN's gap by under 0.02 eV.", "As is usual, this G₀W₀ takes only the self-energy's diagonal, and linearises the quasiparticle equation. The weights Z are from the runs without the basis correction.", "The DFT code gives the quasiparticle levels and their correction for the basis, and our own scripts extrapolate them in k-points and interpolate them onto a denser mesh of k-points."]}, "run_times": {"this_property": ["G₀W₀@r²SCAN quasiparticle energies with their ground state, 2 runs (8 atoms, 208 bands, 100 eV screening cutoff): 10 s (32 k-points) and 14 s (4×4×4 k-mesh) on 4 vCPUs (AMD EPYC).", "r²SCAN single point with band energies, 2 runs (8 atoms, 5×5×5 k-mesh): 4 s (bands at 2 k-points) and 5 s (bands at 10 k-points) on 4 vCPUs (AMD EPYC).", "G₀W₀@r²SCAN quasiparticle energies without the basis correction, with their ground state (8 atoms, 4×4×4 k-mesh, 208 bands, 100 eV screening cutoff): 44 s on 4 vCPUs (Intel Xeon).", "G₀W₀@r²SCAN quasiparticle energies with the basis correction, with their ground state (8 atoms, 4×4×4 k-mesh, 158 bands, 101 eV screening cutoff): 49 s on 4 vCPUs (Intel Xeon).", "r²SCAN+SOC single point with band energies (8 atoms, 5×5×5 k-mesh, with a search for the band edges over many further k-points): 7 s on 16 vCPUs (AMD EPYC).", "Together these used 10 vCPU-minutes."]}}